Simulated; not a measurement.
{"formula": "HgCdS2", "space_group": "P-4m2", "property": "Pockels effect", "method": {"name": "r²SCAN perturbation theory for χ⁽²⁾, the Raman tensors and the Born charges, and r²SCAN+rVV10 finite displacements for the vibrations at Γ, in a clamped cell at 0 K and at low optical frequency", "program": "The DFT code, with our own scripts for combining those by Veithen, Gonze and Ghosez's formula", "known_error": "The error of these figures isn't known, since our tests against measurement counted no such run."}, "notes": ["The values leave out spin–orbit coupling.", "The remaining notes are on the crystal's structure and ground state.", "Without spin–orbit coupling, a narrow gap in r²SCAN+rVV10 of a compound of Sb, Te, Hg or Tl can be too wide as well as too narrow."], "caution": "Some of these results are doubtful; see the notes after them.", "values": {"largest_r_pm_per_V": null, "largest_n3r_pm_per_V": null, "largest_n3r_over_the_permittivity_along_the_field_pm_per_V": null}, "structure": {"cell": {"a": 4.16, "c": 5.85}, "sites": [["Hg", "1a", 0, 0, 0], ["Cd", "1c", 0.5, 0.5, 0.5], ["S", "2g", 0, 0.5, 0.2533]], "relaxed_in": "r²SCAN+rVV10", "starting_structure": "a calculated one from the Open Quantum Materials Database"}, "ground_state": {"method": "r²SCAN+rVV10", "program": "dft", "energy_above_hull_meV_per_atom": 26, "magnetic_order": "none"}, "notes_on_the_results": {"notes": ["This run failed a check, so its figures are only in these notes, as calculated, and aren't given as values. In r²SCAN+rVV10 the least direct gap is only 0.60 eV, under our limit of 0.7 eV, below which a response of third order depends strongly on the gap, and may not be converged.", "The electrons' response keeps r²SCAN's own gap, which is about 0.6 eV on its k-mesh, though a mesh can miss the band edges. The cell is clamped, as above its acoustic resonances, so the part that a piezoelectric strain adds is left out.", "r in pm/V, with its electrons' and its ions' parts in brackets, and x, y and z along a, b and c: r₅₁ = +10.6 (+4.07, +6.48), r₁₃ = +7.35 (+3.97, +3.38), and symmetry gives the rest.", "The largest coefficient for any polarisation of the light and direction of the field is 11.3 pm/V, for light polarised at θ = 49° from z and φ = 0° from x, and a field at θ = 68° from z and φ = 0° from x. The clamped permittivity along that field is 15.6.", "Of that coefficient, taken as positive, the electrons give +4.58 pm/V and the ions +6.68. The ions' largest parts come from the vibrations at 28 cm⁻¹ (+3.67 pm/V, with its kinetic energy 50% on Cd, 39% on Hg and 11% on S) and 201 cm⁻¹ (+2.15 pm/V, with 84% on S and 10% on Cd).", "The electrons' refractive index n at low frequency is 2.724 for light polarised across c and 2.690 along it. A field E changes the refractive index n by −n³rE/2.", "The product n³r reaches 224 pm/V, for about the same light and field as r.", "The ratio of n³r to the clamped permittivity along the field reaches 14.6 pm/V, for light polarised at θ = 53° from z and φ = 0° from x, and a field at θ = 55° from z and φ = 0° from x. There n is 2.712, the clamped permittivity is 15.0, and r is 11.0 pm/V, of which the electrons give +4.65 pm/V and the ions +6.34. The ions' largest parts come from the vibrations at 28 cm⁻¹ (+3.14 pm/V, with its kinetic energy 50% on Cd, 39% on Hg and 11% on S) and 201 cm⁻¹ (+1.84 pm/V, with 84% on S and 10% on Cd)."]}, "run_times": {"this_property": ["r²SCAN DFPT Raman tensors and χ⁽²⁾ with their ground state (4 atoms, 144 k-points, 1,296-point k-mesh for the density and further k-points of its own for the field's response): 75 s on 16 vCPUs (AMD EPYC).", "r²SCAN+rVV10 finite-difference Γ-point phonons with their ground state (4 atoms, 392 k-points): 38 s on 16 vCPUs (AMD EPYC).", "r²SCAN DFPT permittivity and Born charges with their ground state (4 atoms, 392 k-points, further k-points of its own for the field's response): 48 s on 4 vCPUs (AMD EPYC).", "Together these used 33 vCPU-minutes."]}}